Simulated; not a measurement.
{"material": "amorphous Si₅₀K₃₀Ge₂₀ oxide", "nominal_atomic_percent": {"Ge": 7.84, "K": 11.76, "O": 60.78, "Si": 19.61}, "how_its_cells_were_made": "The learned potential PET-MAD-S 1.6 cooled 6 melts of about 102 atoms (starting temperature 3700 to 4200 K) at 81 to 91 K/ps, with its pressure corrected to DFT's, to 45% of their starting temperature, and then to 300 K in a few ps. VASP, in r²SCAN+rVV10 without spin, then relaxed each glass's atoms and volume at 0 K. Springs kept the hot anions from pairing. So fast a quench leaves more disorder than a real glass has, and the composition may really crystallise or unmix.", "cell": "Number 2 of 6. One cell's values scatter about the glass's.", "atoms_in_the_cell": {"Ge": 8, "K": 12, "O": 62, "Si": 20}, "structure": {"method": "A learned potential's quench, last relaxed in r²SCAN+rVV10 by our DFT code.", "cubic_cell_side_angstrom": 11.89, "positions_angstrom": {"Ge": [[6.78, 1.45, 1.34], [3.08, 7.04, 4.93], [10.69, 0.65, 0.01], [9.59, 8.14, 1.62], [9.16, 6.27, 6.32], [3.89, 6.6, 1.8], [6.4, 5.66, 7.53], [3.21, 9.52, 1.37]], "K": [[6.9, 10.13, 11.44], [1.95, 4.4, 11.21], [2.17, 7.97, 10.09], [9.32, 4.26, 1.24], [0.33, 6.72, 2.96], [5.37, 2.38, 9.34], [6.32, 5.46, 11.57], [4.76, 9.71, 7.68], [0.53, 5.39, 7.94], [2.65, 0.96, 7.18], [0.79, 1.97, 2.9], [5.34, 4.04, 3.21]], "O": [[4.8, 10.82, 4.08], [7.52, 5.61, 6.2], [7.25, 5.66, 2.21], [8.98, 3.44, 4.42], [9.77, 11.09, 11.17], [10.34, 6.74, 0.87], [7.35, 11.86, 6.25], [11.07, 0.56, 1.62], [9.64, 6.29, 8.01], [2.2, 11.44, 9.65], [3.25, 5.81, 6.14], [10.09, 1.87, 7.27], [11.43, 3.0, 5.29], [0.17, 9.82, 6.24], [10.37, 5.41, 5.45], [0.15, 0.62, 6.14], [0.11, 0.74, 10.69], [9.84, 11.09, 6.46], [5.13, 1.25, 6.94], [9.23, 3.84, 8.68], [11.15, 4.4, 3.09], [5.29, 2.32, 1.07], [2.58, 2.56, 1.05], [4.04, 5.23, 0.87], [10.64, 9.41, 1.05], [9.84, 8.13, 3.35], [0.76, 2.77, 7.65], [0.18, 9.96, 10.63], [2.64, 9.66, 3.04], [11.73, 11.28, 8.39], [7.44, 3.33, 11.0], [3.09, 6.22, 3.38], [2.25, 8.63, 7.64], [7.83, 2.35, 2.41], [8.99, 0.78, 4.38], [9.76, 2.11, 11.5], [1.54, 7.86, 5.17], [0.09, 6.4, 10.61], [7.29, 7.8, 3.9], [2.49, 10.48, 0.14], [8.41, 10.1, 4.52], [9.09, 7.94, 5.86], [4.54, 10.3, 10.22], [3.9, 0.75, 11.39], [4.88, 10.09, 1.49], [9.99, 8.34, 10.7], [7.85, 8.16, 1.36], [8.41, 1.41, 9.35], [7.49, 2.48, 7.19], [3.86, 0.51, 2.19], [2.91, 7.85, 0.97], [5.36, 7.53, 2.15], [6.51, 0.01, 2.32], [2.64, 10.28, 5.6], [9.37, 5.77, 10.58], [5.07, 4.5, 7.54], [4.23, 8.36, 4.85], [7.47, 0.83, 11.76], [5.16, 6.94, 7.63], [6.71, 2.06, 4.78], [2.98, 5.64, 8.87], [7.29, 5.65, 9.03]], "Si": [[5.03, 11.33, 2.55], [0.57, 11.36, 9.83], [3.78, 1.59, 0.92], [8.82, 2.37, 8.1], [10.62, 9.72, 11.32], [6.55, 1.42, 6.32], [8.89, 5.34, 9.11], [1.63, 9.12, 6.3], [10.55, 6.81, 11.09], [3.38, 11.19, 10.8], [11.4, 11.18, 6.81], [3.93, 5.76, 7.65], [3.57, 9.8, 4.38], [8.15, 2.12, 4.01], [8.64, 8.52, 4.41], [10.51, 4.05, 4.47], [11.6, 2.15, 6.68], [8.67, 11.44, 5.4], [8.27, 2.01, 10.87], [6.93, 7.18, 2.43]]}}, "density": {"method": "The volume that VASP's r²SCAN+rVV10 gave after the learned potential's quench.", "known_error": "It was 4% from the measured density (root mean square) in 45 oxide glasses and dense films.", "g_per_cm3": 2.57}, "thermal_conductivity": {"method": "Calculated by the harmonic theory of Allen and Feldman, in r²SCAN+rVV10 without spin, by our plane-wave PAW DFT code. That relaxed the cell's atoms again at its volume, to 0.003 eV/Å, and found its force constants by perturbation theory, at 500 eV and Γ. They were interpolated to 4×4×4 wavevectors, with the long-ranged forces of the Born charges. A mode's diffusivity sums its couplings to the others by the heat flux, and we gave that sum's delta function a Gaussian's standard deviation of 1.2 meV, which is four spacings of the lower half of the modes. The modes have Bose–Einstein statistics, and the structure is frozen at every temperature. Anharmonicity, the long free paths of sound waves, any electrons' heat and a film's interfaces are left out.", "known_error": "It usually reads low, and it failed its check on films. For about 55 bulk oxide glasses at room temperature, it gave a median 0.8 of the measured value, and 0.65 to 1.1 for eight in ten. About a quarter of those were measured as diffusivities, which we multiplied by our own heat capacities. For 19 oxide and nitride films the median was 0.8 too, but that range was 0.5 to 1.6, and it predicted the changes between one laboratory's films no better than assuming none. In–Zn and In–Ga–Zn oxides read 0.45 to 0.75, and no oxide of Hf or Zr could be checked. Other temperatures are nearly unchecked, and the cold values can be much lower still, as Si₃N₄'s was at 100 K.", "at_300_k_w_per_m_k": 0.476, "along_x_y_and_z_at_300_k_w_per_m_k": [0.449, 0.455, 0.523], "by_temperature_w_per_m_k": {"100 K": 0.308, "150 K": 0.379, "200 K": 0.422, "250 K": 0.453, "300 K": 0.476, "400 K": 0.508, "500 K": 0.529, "600 K": 0.543}}, "dielectric_response": {"method": "Perturbation theory in r²SCAN+rVV10 by our DFT code, on a shifted 2×2×2 mesh, with the ions' part from the harmonic modes at Γ. One soft mode can dominate that part in a cell.", "known_error": "These weren't themselves checked against measurements. In 356 oxide cells both constants were a median 2% above those of a method in VASP, whose static constant erred by about 25% against measured oxides. That one was 1.6 to 1.8 times too high for five of nine films with much La or Zr, and only 0.4 to 0.6 of the four highest measured constants, those of Nb₂O₅, SrTa₂O₆, LaLuO₃ and a bismuth borate.", "electronic_dielectric_constant": 2.26, "static_dielectric_constant": 5.42, "mean_born_charges_e": {"Ge": 2.93, "K": 1.18, "O": -1.57, "Si": 3.0}}, "run_times": ["r²SCAN+rVV10 relaxation, perturbation theory with a field and Allen–Feldman sums in our DFT code (102 atoms): 623 s on 16 vCPUs (AMD EPYC)."]}